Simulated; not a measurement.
{"formula": "AlGeBr5", "space_group": "Cc", "property": "electric field gradients and quadrupole couplings", "method": {"name": "r²SCAN+rVV10", "program": "dft", "known_error": "In our tests on 74 crystals, 83 quadrupole couplings of various elements lay typically 10% from the measured ones, and within 25% four times in five, though small ones can be far off."}, "notes": ["The gradients are for atoms at rest. Vzz is the tensor's principal value of largest size. A coupling is the size of eQVzz/h, for the isotope's tabulated quadrupole moment Q (Stone, IAEA, INDC(NDS)-0833, 2021). A site's number counts its element's sites in the structure's order.", "The remaining notes are on the crystal's structure and ground state.", "The gap of a halide in r²SCAN+rVV10 is typically 25 to 35% too narrow, by our tests."], "caution": "The crystal's structure or ground state is in some doubt; see the notes after the results.", "structure": {"cell": {"a": 11.198, "b": 9.168, "c": 10.116, "beta": 116.74}, "sites": [["Al", "4a", 0, 0.1879, 0], ["Ge", "4a", 0.2522, 0.2087, 0.7304], ["Br", "4a", 0.0852, 0.3001, 0.5077], ["Br", "4a", 0.1273, 0.3124, 0.9101], ["Br", "4a", 0.1442, 0.0614, 0.2156], ["Br", "4a", 0.3382, 0.4479, 0.3204], ["Br", "4a", 0.4198, 0.1231, 0.5941]], "relaxed_in": "r²SCAN+rVV10", "starting_structure": "a calculated one from the Alexandria database"}, "values": {"sites": {"Al": {"Vzz_1e21_V_per_m2": -1.25, "asymmetry": 0.7, "isotope": "27Al", "quadrupole_coupling_size_MHz": 4.45, "highest_NQR_line_MHz": 1.24}, "Ge": {"Vzz_1e21_V_per_m2": -19.8, "asymmetry": 0.06, "isotope": "73Ge", "quadrupole_coupling_size_MHz": 93.9, "highest_NQR_line_MHz": 15.7}, "Br1": {"Vzz_1e21_V_per_m2": 36.1, "asymmetry": 0.09, "Vzz_axis": "towards a neighbouring Ge", "isotope": "79Br", "quadrupole_coupling_size_MHz": 270, "highest_NQR_line_MHz": 135}, "Br2": {"Vzz_1e21_V_per_m2": 29.2, "asymmetry": 0.44, "Vzz_axis": "towards a neighbouring Al", "isotope": "79Br", "quadrupole_coupling_size_MHz": 218, "highest_NQR_line_MHz": 112}, "Br3": {"Vzz_1e21_V_per_m2": 29.5, "asymmetry": 0.59, "Vzz_axis": "at 19° to its shortest bond (to Al)", "isotope": "79Br", "quadrupole_coupling_size_MHz": 220, "highest_NQR_line_MHz": 116}, "Br4": {"Vzz_1e21_V_per_m2": 31.6, "asymmetry": 0.16, "Vzz_axis": "towards a neighbouring Al", "isotope": "79Br", "quadrupole_coupling_size_MHz": 236, "highest_NQR_line_MHz": 118}, "Br5": {"Vzz_1e21_V_per_m2": 27.3, "asymmetry": 0.69, "Vzz_axis": "towards a neighbouring Al", "isotope": "79Br", "quadrupole_coupling_size_MHz": 204, "highest_NQR_line_MHz": 110}}}, "ground_state": {"method": "r²SCAN+rVV10", "program": "dft", "energy_above_hull_meV_per_atom": 51, "magnetic_order": "none"}, "notes_on_the_results": {"notes": ["By Löwdin's projections, Br1's p orbital along the axis of Vzz holds 1.50 electrons, and the two across it 1.88 each on average; Br3's p orbital along the axis of Vzz holds 1.57 electrons, and the two across it 1.86 each on average; Br4's p orbital along the axis of Vzz holds 1.60 electrons, and the two across it 1.89 each on average. These counts move charge from anions to cations, so they compare only between sites with like neighbours, and to about 0.03 electron. In our tests such counts followed large changes of a gradient, but not always those of about 10%.", "The remaining notes are on the crystal's structure and ground state.", "The crystal's relaxation moved far from the starting structure."]}, "run_times": {"this_property": ["r²SCAN+rVV10 single point with electric field gradients (14 atoms, 98 k-points): 22 s on 16 vCPUs (Intel Xeon).", "r²SCAN+rVV10 single point (14 atoms, 98 k-points): 23 s on 16 vCPUs (Intel Xeon).", "Together these used 12 vCPU-minutes."]}}